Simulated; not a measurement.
{"formula": "Ce3Mn2N6", "space_group": "I4/mmm", "property": "band gap", "method": {"name": "HSE06, without phonons or spin–orbit coupling", "program": "dft", "known_error": "In our tests on 44 magnetic insulators of 3d metals, HSE06 missed the measured gap, mostly an edge of absorption, by 0.7 eV on average, and was usually too wide."}, "notes": ["Whether the gap is direct is judged in the zone of the magnetic cell, which is twice as large as the crystal's primitive cell and folds its bands.", "HSE06 can hold up moments and open a false gap in a compound that is really a metal, as many with one d electron or a mixed valence are.", "The remaining notes are on the crystal's structure and ground state.", "r²SCAN leaves the 4f electron of trivalent Ce at the Fermi level, which can make an insulator a metal. A partly filled 4f shell has several states in r²SCAN, and a calculation can end in one that is up to 0.1 eV per atom above the lowest.", "r²SCAN can give a metal moments that are too large, or that the real one lacks, and can choose the wrong order."], "caution": "The crystal's structure or ground state is in some doubt; see the notes after the results.", "structure": {"cell": {"a": 3.796, "c": 18.903}, "sites": [["Ce", "2a", 0, 0, 0], ["Ce", "4e", 0, 0, 0.1803], ["Mn", "4e", 0, 0, 0.4037], ["N", "4e", 0, 0, 0.2979], ["N", "8g", 0, 0.5, 0.0852]], "relaxed_in": "r²SCAN", "starting_structure": "a calculated one, made by putting other elements into a structure from the Materials Project or the Crystallography Open Database and relaxing it with the learned potential PET-OMat"}, "values": {"band_gap_eV": 0.51, "gap_type": "direct", "least_direct_gap_eV": 0.51}, "ground_state": {"method": "r²SCAN", "program": "dft", "energy_above_hull_meV_per_atom": 0, "band_gap_eV": 0.0, "magnetic_order": "antiferromagnetic"}, "notes_on_the_results": {"notes": ["The structure was relaxed as a metal's, since r²SCAN leaves it no gap.", "The remaining notes are on the crystal's structure and ground state.", "The ground state's bands, in r²SCAN, touch or overlap only slightly, and that functional can close a real gap."]}, "run_times": {"this_property": ["HSE06 single point with band energies, 2 runs (22 atoms, 75 k-points, spin-polarised): 21 min (bands at 9 k-points) and 22 min (bands at 5 k-points) on 16 vCPUs (Intel Xeon).", "HSE06 single point with band energies (22 atoms, 75 k-points, bands at 9 k-points, spin-polarised): 21 min on 32 vCPUs (Intel Xeon).", "PBEsol+U single point, 2 runs (22 atoms, 15 k-points, spin-polarised): 36 to 42 s each on 4 vCPUs (Intel Xeon).", "PBEsol+U search for the lowest filling of the orbitals (22 atoms, 15 k-points, spin-polarised, light settings): 6.0 min on 4 vCPUs (Intel Xeon).", "Together these used 23 vCPU-hours."]}}